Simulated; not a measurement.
{"formula": "Mg8ZnN6", "space_group": "P6_3/mcm", "property": "surface energy and band edges", "of": {"face": "(1 1 -2 0)", "termination": "Mg6N3, with Mg4Zn2N6 at 0.99 Å beneath it as cut"}, "method": {"name": "r²SCAN on a slab, with HSE06 for the band edges that are marked so", "program": "dft", "known_error": "In our tests on ten faces, ionisation energies were on average 0.4 eV off in HSE06 and 0.8 in r²SCAN, and up to 1.1 and 1.7 too low (MgO), and seven faces' affinities 0.3 and 0.4 eV off on average, and up to 0.9 and 1.2; the surface energy is untested."}, "notes": ["The band edges are the crystal's own, and leave out the face's states in the gap.", "The cut breaks 12.8 Mg–N (1.99 to 2.22 Å) and 1.6 Zn–N (1.96 Å) bonds per nm², for the two new faces together.", "The slab is bare and stoichiometric. A learned potential (PET-OMat) chose its cut and starting positions, from which r²SCAN relaxed it, with its middle held. A reconstruction may have been missed.", "The remaining notes are on the crystal's structure and ground state.", "The gap in r²SCAN is typically 20 to 30% too narrow, by our tests."], "values": {"surface_energy_J_per_m2": 1.41, "ionisation_energy_eV": 4.03, "electron_affinity_eV": 2.5, "ionisation_energy_hse06_eV": 4.49, "electron_affinity_hse06_eV": 2.31, "gap_at_face_eV": 0.53, "filled_surface_states_above_valence_top_eV": 0.69, "empty_surface_states_below_conduction_bottom_eV": 0.31, "tensile_surface_stress_averaged_over_directions_N_per_m": 0.8, "outer_atoms_move_out_from_slab_middle_A": {"Mg": -0.13, "N": -0.04}}, "structure": {"cell": {"a": 5.941, "c": 12.168}, "sites": [["Mg", "4c", "1/3", "2/3", 0.25], ["Mg", "12k", 0.3288, 0, 0.0796], ["Zn", "2a", 0, 0, 0.25], ["N", "2b", 0, 0, 0], ["N", "4d", "1/3", "2/3", 0], ["N", "6g", 0.3304, 0, 0.25]], "relaxed_in": "r²SCAN", "starting_structure": "a calculated one from the Alexandria database", "slab": {"atoms": 180, "thickness_A": 17.8, "surface_cell": {"a": 10.29, "b": 12.17, "gamma": 90.0}}}, "ground_state": {"method": "r²SCAN", "program": "dft", "energy_above_hull_meV_per_atom": 51, "magnetic_order": "none"}, "run_times": {"this_property": ["The learned potential PET-OMat, first guess at the structure, which DFT may not use (30 atoms): 9 s on 4 vCPUs (Intel Xeon).", "The learned potential PET-OMat, screening and relaxations of candidate slabs, 5 runs: from 2.0 min (at most 128 atoms, 1 face) to 4.5 min (at most 128 atoms, 9 faces) on 16 vCPUs, summing to 16 min.", "r²SCAN relaxation in a fixed cell, 4 runs (cell with vacuum): from 31 s (120 atoms, 4 k-points, 6 steps) to 1.8 min (180 atoms, 4 k-points, 5 steps) on 16 vCPUs (AMD EPYC), summing to 4.8 min.", "r²SCAN single point, 6 runs: from 11 s (30 atoms, 32 k-points) to 6.4 min (60 atoms, 70 k-points) on 4 vCPUs, summing to 9.7 min.", "r²SCAN single point, 10 runs: from 16 s (60 atoms, 16 k-points, cell with vacuum) to 5.9 min (150 atoms, 40 k-points, cell with vacuum) on 16 vCPUs, summing to 16 min.", "r²SCAN single point with band energies, 2 runs (180 atoms, cell with vacuum): 3.0 min (9 k-points, bands at 12 k-points) and 4.8 min (10 k-points, bands at 13 k-points) on 16 vCPUs (AMD EPYC).", "r²SCAN single point with band energies (30 atoms, 32 k-points, bands at 1 k-point): 12 s on 4 vCPUs (AMD EPYC).", "HSE06 single point (30 atoms, 32 k-points): 25 s on 16 vCPUs (AMD EPYC).", "HSE06 single point, 2 runs (120 atoms, cell with vacuum): 4.1 min (3 k-points) and 4.2 min (4 k-points) on 16 vCPUs (AMD EPYC).", "Together these used 15 vCPU-hours.", "These runs were for 4 cuts of its faces together."]}}